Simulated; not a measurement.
{"formula": "Ti2MnNiPt2Al2", "space_group": "P-4m2", "property": "magnetic ground state among collinear orders", "method": {"name": "r²SCAN", "program": "dft", "known_error": "On metals of V to Ni other than oxides and halides in our tests, it told rightly whether a magnet has a net moment or is an antiferromagnet in 82 of 96, made strong magnets' net moments 14% too large on average, and gave moments to 13 of 22 that have no magnetic order. Its competing phases and elements may have used any of our builds. Put on one zero, their energies agreed within 0.13 meV per atom in nine of ten, but about one magnetic run in fifty ended in another state."}, "notes": ["The values leave out spin–orbit coupling."], "caution": "Some of these results are doubtful; see the notes after them.", "values": {"magnetic_order": "none", "kind_of_order_is_decided_in_this_method": true, "net_moment_μB_per_formula_unit": 0.0, "list_of_orders": [{"order": "no moments", "energy_meV_per_magnetic_atom": 0}, {"order": "parallel spins on Mn with Ni opposed (2.5 μB on Mn)", "energy_meV_per_magnetic_atom": 176}]}, "structure": {"cell": {"a": 4.26, "c": 6.059}, "sites": [["Ti", "2g", 0, 0.5, 0.2499], ["Mn", "1a", 0, 0, 0], ["Ni", "1c", 0.5, 0.5, 0.5], ["Pt", "1b", 0.5, 0.5, 0], ["Pt", "1d", 0, 0, 0.5], ["Al", "2g", 0, 0.5, 0.7476]], "relaxed_in": "r²SCAN", "starting_structure": "a calculated one from the Open Quantum Materials Database"}, "ground_state": {"method": "r²SCAN", "program": "dft", "energy_above_hull_meV_per_atom": 41}, "notes_on_the_results": {"notes": ["By their coarse meshes of k-points, the list's energies can be several meV off.", "This is the lowest state found from six collinear starts. The list's distances and energies, per Mn, are from rougher runs with fewer k-points, on the structure relaxed from parallel spins. With the two compared states relaxed and with the full k-points, this state lies 115 meV per Mn below parallel spins. Of the final runs with clear moments, the lowest is antiferromagnetic, with moments of up to 3.3 μB, and lies 69 meV per Mn above the ground state."]}}